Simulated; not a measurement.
{"formula": "Ba7Pd5", "space_group": "C2/m", "property": "electric field gradients and quadrupole couplings", "method": {"name": "r²SCAN", "program": "our DFT code", "known_error": "In our tests on 74 crystals, 83 quadrupole couplings of various elements lay typically 10% from the measured ones, and within 25% four times in five, though small ones can be far off."}, "notes": ["The gradients are for atoms at rest. Vzz is the tensor's principal value of largest size. A coupling is the size of eQVzz/h, for the isotope's tabulated quadrupole moment Q (Stone, IAEA, INDC(NDS)-0833, 2021). A site's number counts its element's sites in the structure's order."], "caution": "Some of these results are doubtful; see the notes after them.", "structure": {"cell": {"a": 15.04, "b": 4.475, "c": 13.631, "beta": 105.46}, "sites": [["Ba", "2a", 0, 0, 0], ["Ba", "4i", 0.1555, 0, 0.5513], ["Ba", "4i", 0.2398, 0, 0.8579], ["Ba", "4i", 0.4618, 0, 0.7155], ["Pd", "2d", 0, 0.5, 0.5], ["Pd", "4i", 0.1938, 0, 0.3114], ["Pd", "4i", 0.3839, 0, 0.0742]], "relaxed_in": "r²SCAN", "starting_structure": "a calculated one from the Alexandria database"}, "values": {"sites": {"Ba1": {"Vzz_1e21_V_per_m2": 8.96, "asymmetry": 0.0, "Vzz_axis": "at 87° to its shortest bond (to Pd)", "isotope": "137Ba", "quadrupole_coupling_size_MHz": 51.2, "highest_NQR_line_MHz": 25.6}, "Ba2": {"Vzz_1e21_V_per_m2": 6.78, "asymmetry": 0.03, "Vzz_axis": "towards a neighbouring Pd", "isotope": "137Ba", "quadrupole_coupling_size_MHz": 38.7, "highest_NQR_line_MHz": 19.4}, "Ba3": {"Vzz_1e21_V_per_m2": 6.23, "asymmetry": 0.05, "Vzz_axis": "towards a neighbouring Pd", "isotope": "137Ba", "quadrupole_coupling_size_MHz": 35.6, "highest_NQR_line_MHz": 17.8}, "Ba4": {"Vzz_1e21_V_per_m2": -3.3, "asymmetry": 0.43, "Vzz_axis": "at 85° to its shortest bond (to Pd)", "isotope": "137Ba", "quadrupole_coupling_size_MHz": 18.9, "highest_NQR_line_MHz": 9.71}, "Pd1": {"Vzz_1e21_V_per_m2": 4.26, "asymmetry": 0.32, "isotope": "105Pd", "quadrupole_coupling_size_MHz": 67.9, "highest_NQR_line_MHz": 20.0}, "Pd2": {"Vzz_1e21_V_per_m2": -3.86, "asymmetry": 0.57, "isotope": "105Pd", "quadrupole_coupling_size_MHz": 61.7, "highest_NQR_line_MHz": 17.5}, "Pd3": {"Vzz_1e21_V_per_m2": 2.58, "asymmetry": 0.31, "isotope": "105Pd", "quadrupole_coupling_size_MHz": 41.2, "highest_NQR_line_MHz": 12.1}}}, "ground_state": {"method": "r²SCAN", "program": "our DFT code", "energy_above_hull_meV_per_atom": 38, "magnetic_order": "none"}, "notes_on_the_results": {"notes": ["The gradient at Pd1, Pd2 and Pd3 is what is left of large parts that cancel. In our repeats of gradients over 0.3 × 10²¹ V/m² that passed our other checks, our DFT code's and VASP's sizes differed by over a quarter at 3 of 36 sites of Pd and 12 of 55 of Pt.", "At Pd1, Pd2 and Pd3, a coarser mesh of k-points may change the gradient by up to a quarter, or by 0.04 × 10²¹ V/m² where it is small."]}, "run_times": {"this_property": ["Our DFT code, r²SCAN single point with electric field gradients, 2 runs (12 atoms): 14 s (225 k-points) and 50 s (540 k-points) on 16 vCPUs (AMD EPYC)."]}}